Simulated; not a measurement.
{"formula": "Sr3Au4Sn2", "space_group": "C2/m", "property": "optical response and colour of a metal", "method": {"name": "r²SCAN", "program": "dft", "known_error": "In our tests on 21 metals, its reflectance near 633 nm missed the measured one by 4 percentage points in the median, but by 19 to 28 in copper, TiN and AuAl₂, and in an earlier test by 38 in VN."}, "notes": ["The spectrum is that of independent particles, without local fields or spin–orbit coupling. The free electrons' damping isn't calculated, but taken as 0.1 eV. The transitions between bands are smeared by 0.1 eV, and their lifetimes, which would smooth peaks and dips, are left out.", "A reflectance is a flat surface's at normal incidence, and the colour is that of its mirror reflection in daylight. They and ε are means over polarisations. The film is free-standing and has that mean ε, and the sunlight is AM1.5G. The sphere is far smaller than the wavelength, and a value for a range is a mean over photon energy.", "r²SCAN puts the filled d bands of Au too high, so any transitions from them begin too low, in a true metal by some tenths of an eV.", "The lowest plasmon is taken as the first energy at which ε₁ rises through zero with an ε₂ under 2, or under 5 if that zero is sharp. The strongest peak of energy loss can lie far higher. Over 8 eV ε₁ often grazes zero, so the plasmon can be many eV wide, and another zero could have counted. Its energy hasn't been tested against measurement."], "values": {"unscreened_plasma_energy_of_free_electrons_eV": 3.58, "least_unscreened_plasma_energy_over_polarisations_eV": 2.43, "polarisation_of_plasmon_and_onset": "in the direction in which the crystal conducts best", "lowest_plasmon_eV": 11.18, "interband_onset_eV": null, "reflectance_percent": {"450 nm": 52, "550 nm": 52, "633 nm": 53, "650 nm": 53}, "permittivity_at_633_nm": {"ε1": -2.3, "ε2": 16}, "interband_ε2": {"0.5 eV": 49, "0.75 eV": 34, "1 eV": 25, "1.25 eV": 19, "1.5 eV": 19, "2 eV": 15, "3 eV": 6.8, "5 eV": 5.4}, "plasmonic_quality_−ε1/ε2_at_633_nm": 0.15, "colour_CIELAB": {"L*": 77, "a*": -1, "b*": 0, "C*": 1}, "sunlight_absorbed_by_an_opaque_piece_percent": 44, "daylight_through_a_10_nm_film_percent": 30, "width_of_hyperbolic_range_eV": 0.0, "absorption_of_a_small_sphere_in_water_um2_per_um3": {"400 to 700 nm": 25, "700 to 1350 nm": 6.8}, "mean_interband_ε2_from_800_to_2500_nm": 28}, "structure": {"cell": {"a": 11.71, "b": 4.726, "c": 9.301, "beta": 112.52}, "sites": [["Sr", "2a", 0, 0, 0], ["Sr", "4i", 0.3644, 0, 0.3064], ["Au", "4i", 0.0903, 0, 0.4235], ["Au", "4i", 0.279, 0, 0.9359], ["Sn", "4i", 0.3394, 0, 0.6719]], "relaxed_in": "r²SCAN", "starting_structure": "a calculated one from the Alexandria database"}, "ground_state": {"method": "r²SCAN", "program": "dft", "energy_above_hull_meV_per_atom": 46, "magnetic_order": "none"}, "notes_on_the_results": {"notes": ["The free electrons' plasma energy is 3.58 eV (4.8 along b, 3.1 at 25° from c and 2.4 at 48° from a). The plasmon is given for light polarised in the direction in which the crystal conducts best. That polarisation's ε₁ first rises through zero at 1.75 eV, but with an ε₂ of 16 that is too damped to count as a plasmon. The lowest zero that is sharp, or has little loss, is the plasmon at 11.18 eV.", "Up to 8 eV, the mean ε₂ of the transitions between bands has a local peak of 7.1 at 4.1 eV. For light polarised in the direction in which the crystal conducts best, the ε₂ of the transitions between bands is already over 1 at 0.3 eV, the lowest energy that is looked at, so no onset is given. A clear window, in which it stays under 1 just above the plasmon, is looked for only where the plasmon lies under 5 eV.", "At 633 nm, depending on the polarisation, the reflectance runs from 49 to 57%, a contrast of 7 points by the unrounded values.", "Between 0.5 and 5 eV, a small sphere of it in water absorbs with its most prominent peak at 3.31 eV, where its cross-section for each volume is 52 μm² per μm³ and ε is −1.5 + 5.3i for the polarisation that absorbs most. By 5 eV that cross-section has risen further, to 77. The sphere's plasmon needs ε₁ near −3.5 and a small ε₂.", "From 3.90 eV to 5.60 eV, ε₁ is negative for one polarisation and positive for another, and that is the widest of several such stretches. But to count as hyperbolic it has to be larger in size than ε₂ in both, and no such range is 0.05 eV wide. Within that stretch it comes nearest at 5.16 eV, where ε is −1.8 + 5.2i at 16° from c and 1.2 + 5.3i at 39° from a."]}, "run_times": {"this_property": ["r²SCAN single point with independent-particle optics (9 atoms, 240 k-points, 120-point k-mesh for the optics, 150 bands, k·p interpolation between the k-points): 2.5 min on 4 vCPUs (AMD EPYC)."]}}